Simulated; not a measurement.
{"material": "Al₀.₀₆₂₅Ga₀.₉₃₇₅P₀.₁₈₇₅Sb₀.₈₁₂₅/MgSe on AlP₀.₂₅Sb₀.₇₅(110)", "family": "junctions between semiconductors of different families", "design": {"substrate": "AlP0.25Sb0.75", "face": "110", "first": "Al0.0625Ga0.9375P0.1875Sb0.8125", "second": "MgSe"}, "junction": "Al₀.₀₆₂₅Ga₀.₉₃₇₅P₀.₁₈₇₅Sb₀.₈₁₂₅/MgSe on AlP₀.₂₅Sb₀.₇₅(110)", "substrate": "AlP0.25Sb0.75", "face": "110", "method": "VASP. Each layer is strained to the substrate's lattice and relaxed in r²SCAN+rVV10. Its band edges are HSE06's, plus the shift that spin–orbit coupling gives the valence edge in r²SCAN. A superlattice of the two, relaxed in r²SCAN, lines them up. An alloy's conduction edge is the centre of its lowest unfolded valley. Its valence edge comes from the centre of its cell's three top levels, split again by the standard three-band formula, with its parents' calculated splitting under this strain and the cell's own strength of spin–orbit coupling.", "check_against_measurements": {"summary": "Against 14 measured junctions between families, the barrier for holes missed by 0.38 eV on average and by up to 0.75. Ten have germanium or its tin alloy as one side, six of them from one laboratory, and all ten steps came out too large in size. Only two join a III–V to a II–VI, and both came out about 0.2 eV too small. The other two, with silicon and copper chloride, came out 0.6 eV too small, and silicon-rich layers were left out of these rules after that was seen. Ten were measured on (001), where the offset depends on the interface's make-up, and all were calculated on (110). Barriers for electrons missed by 0.34 on average, their changes were no better than predicting none, and the gaps weren't scored.", "properties": {"barrier for holes": {"bar": "missed, with values 0.38 eV off on average against a bar of 0.34, though its error in a change is 0.17 where predicting no change has 0.49", "least_change_taken_as_resolved": "0.65 eV"}}, "failed": {"barrier for electrons": "an error in a change of 0.34 eV, against a bar of 0.17 and 0.33 for predicting no change"}}, "limits": "The atoms are at rest and the interfaces abrupt. Each layer is taken as coherent and uniform, whether or not it could be grown so. This method's gaps are mostly too small, by up to about 0.3 eV in cubic III–V compounds, 0.5 in cubic II–VI ones and 0.9 in ZnO, so it can close a narrow gap that is really open. Real interfaces between families mix and dope each other, which is left out. Against the centre of the top levels in cells of 256 atoms, in r²SCAN without spin–orbit coupling, an alloy's valence edge was mostly within 0.04 eV, but up to 0.12 too low in alloys of very unlike anions, whose highest, partly localised level lay up to 0.18 above it. The small cell also mixes the valleys, so the conduction edge can lie 0.3 eV above the cell's lowest level, and is then uncertain by about 0.1.", "definition": "A barrier is the step in energy that a carrier meets in passing from the first layer into the second, as the mean of the superlattice's two interfaces. For electrons it is the second layer's conduction edge less the first's, and for holes the first layer's valence edge less the second's.", "barriers_eV": {"HSE06": {"electrons": 0.175, "holes": 2.377}, "HSE06 with spin–orbit coupling": {"electrons": 0.175, "holes": 2.471}}, "alignment_as_calculated": "of type I, with both carriers in the first layer, though its smaller barrier is near enough to zero for the method's error to change the type", "first_layer": {"material": "Al0.0625Ga0.9375P0.1875Sb0.8125", "cell": "one special quasirandom structure of 32 atoms", "unstrained_a_by_Vegards_law_A": 5.986, "mean_strain_in_plane_percent": 0.05, "strain_along_growth_axis_percent": -0.0, "mean_tensile_stress_in_plane_GPa": 0.1, "mean_bond_lengths_A": {"Al–P": 2.391, "Al–Sb": 2.672, "Ga–P": 2.429, "Ga–Sb": 2.633}, "band_gap_eV": {"HSE06": 0.979, "HSE06 with spin–orbit coupling": 0.787}, "HSE06_valleys_above_conduction_edge_eV": {"Γ": [0.0], "L": [0.22, 0.19, 0.2, 0.2], "X": [0.54, 0.54, 0.39], "Δ": [0.46, 0.46, 0.39]}, "splitting_of_top_two_valence_bands_from_its_parents_under_this_strain_eV": 0.004, "small_cells_own_highest_level_above_the_valence_edge_eV": 0.045, "structure_before_relaxing": {"cell_A": [[8.47, 0.0, 0.0], [0.0, 11.978, 0.0], [0.0, 0.0, 8.463]], "symbols": ["Al", "P", "Ga", "Sb", "Ga", "Sb", "Ga", "Sb", "Ga", "Sb", "Ga", "Sb", "Ga", "Sb", "Ga", "Sb", "Ga", "P", "Ga", "Sb", "Ga", "Sb", "Ga", "Sb", "Ga", "P", "Ga", "Sb", "Ga", "Sb", "Ga", "Sb"], "positions_A": [[0.0, 0.0, 1.058], [0.0, 1.497, 3.174], [2.117, 2.994, 3.174], [2.117, 4.492, 1.058], [0.0, 0.0, 5.289], [0.0, 1.497, 7.405], [2.117, 2.994, 7.405], [2.117, 4.492, 5.289], [0.0, 5.989, 1.058], [0.0, 7.486, 3.174], [2.117, 8.984, 3.174], [2.117, 10.481, 1.058], [0.0, 5.989, 5.289], [0.0, 7.486, 7.405], [2.117, 8.984, 7.405], [2.117, 10.481, 5.289], [4.235, 0.0, 1.058], [4.235, 1.497, 3.174], [6.352, 2.994, 3.174], [6.352, 4.492, 1.058], [4.235, 0.0, 5.289], [4.235, 1.497, 7.405], [6.352, 2.994, 7.405], [6.352, 4.492, 5.289], [4.235, 5.989, 1.058], [4.235, 7.486, 3.174], [6.352, 8.984, 3.174], [6.352, 10.481, 1.058], [4.235, 5.989, 5.289], [4.235, 7.486, 7.405], [6.352, 8.984, 7.405], [6.352, 10.481, 5.289]]}, "structure_after_relaxing": {"cell_A": [[8.47, 0.0, 0.0], [0.0, 11.978, 0.0], [0.0, 0.0, 8.465]], "symbols": ["Al", "P", "Ga", "Sb", "Ga", "Sb", "Ga", "Sb", "Ga", "Sb", "Ga", "Sb", "Ga", "Sb", "Ga", "Sb", "Ga", "P", "Ga", "Sb", "Ga", "Sb", "Ga", "Sb", "Ga", "P", "Ga", "Sb", "Ga", "Sb", "Ga", "Sb"], "positions_A": [[0.0, 0.095, 1.251], [0.0, 1.502, 3.184], [2.122, 2.782, 3.176], [2.144, 4.453, 1.125], [0.0, 0.077, 5.112], [0.0, 1.493, 7.398], [2.144, 3.028, 7.402], [2.147, 4.458, 5.22], [-0.0, 5.949, 1.084], [-0.0, 7.49, 3.175], [2.27, 8.859, 3.176], [2.143, 10.511, 1.139], [-0.0, 5.948, 5.266], [0.0, 7.492, 7.407], [2.125, 9.062, 7.407], [2.144, 10.515, 5.213], [4.235, 0.108, 1.216], [4.235, 1.498, 3.172], [6.348, 2.782, 3.176], [6.326, 4.453, 1.125], [4.235, 0.117, 5.131], [4.235, 1.481, 7.407], [6.326, 3.028, 7.402], [6.323, 4.458, 5.22], [4.235, 6.068, 1.221], [4.235, 7.473, 3.174], [6.2, 8.859, 3.176], [6.327, 10.511, 1.139], [4.235, 6.072, 5.125], [4.235, 7.49, 7.405], [6.345, 9.062, 7.407], [6.326, 10.516, 5.213]]}}, "second_layer": {"material": "MgSe", "cell": "four atoms", "unstrained_a_by_Vegards_law_A": 5.934, "mean_strain_in_plane_percent": 0.93, "strain_along_growth_axis_percent": -0.89, "mean_tensile_stress_in_plane_GPa": 0.8, "mean_bond_lengths_A": {"Mg–Se": 2.578}, "band_gap_eV": {"HSE06": 3.53, "HSE06 with spin–orbit coupling": 3.433}, "HSE06_valleys_above_conduction_edge_eV": {"Γ": [-0.0], "X": [0.71, 0.71, 0.73], "Δ": [0.9, 0.9, 0.91], "L": [1.6, 1.6, 1.68, 1.68]}, "r2SCAN_splitting_of_top_two_valence_bands_eV": 0.073, "structure_before_relaxing": {"cell_A": [[4.235, 0.0, 0.0], [0.0, 5.989, 0.0], [0.0, 0.0, 4.173]], "symbols": ["Mg", "Se", "Mg", "Se"], "positions_A": [[0.0, 0.0, 1.043], [0.0, 1.497, 3.13], [2.117, 2.994, 3.13], [2.117, 4.492, 1.043]]}, "structure_after_relaxing": {"cell_A": [[4.235, 0.0, 0.0], [0.0, 5.989, 0.0], [0.0, 0.0, 4.159]], "symbols": ["Mg", "Se", "Mg", "Se"], "positions_A": [[0.0, -0.01, 1.04], [-0.0, 1.507, 3.119], [2.117, 2.985, 3.119], [2.117, 4.501, 1.04]]}}, "superlattice_before_relaxing": {"cell_A": [[8.47, 0.0, 0.0], [0.0, 11.978, 0.0], [0.0, 0.0, 33.565]], "symbols": ["Al", "P", "Ga", "Sb", "Ga", "Sb", "Ga", "Sb", "Ga", "Sb", "Ga", "Sb", "Ga", "Sb", "Ga", "Sb", "Ga", "P", "Ga", "Sb", "Ga", "Sb", "Ga", "Sb", "Ga", "P", "Ga", "Sb", "Ga", "Sb", "Ga", "Sb", "Al", "P", "Ga", "Sb", "Ga", "Sb", "Ga", "Sb", "Ga", "Sb", "Ga", "Sb", "Ga", "Sb", "Ga", "Sb", "Ga", "P", "Ga", "Sb", "Ga", "Sb", "Ga", "Sb", "Ga", "P", "Ga", "Sb", "Ga", "Sb", "Ga", "Sb", "Mg", "Se", "Mg", "Se", "Mg", "Se", "Mg", "Se", "Mg", "Se", "Mg", "Se", "Mg", "Se", "Mg", "Se", "Mg", "Se", "Mg", "Se", "Mg", "Se", "Mg", "Se", "Mg", "Se", "Mg", "Se", "Mg", "Se", "Mg", "Se", "Mg", "Se", "Mg", "Se", "Mg", "Se", "Mg", "Se", "Mg", "Se", "Mg", "Se", "Mg", "Se", "Mg", "Se", "Mg", "Se", "Mg", "Se", "Mg", "Se", "Mg", "Se", "Mg", "Se", "Mg", "Se", "Mg", "Se", "Mg", "Se"], "positions_A": [[0.0, 0.095, 1.251], [0.0, 1.502, 3.184], [2.122, 2.782, 3.176], [2.144, 4.453, 1.125], [0.0, 0.077, 5.112], [0.0, 1.493, 7.398], [2.144, 3.028, 7.402], [2.147, 4.458, 5.22], [8.47, 5.949, 1.084], [8.47, 7.49, 3.175], [2.27, 8.859, 3.176], [2.143, 10.511, 1.139], [8.47, 5.948, 5.266], [0.0, 7.492, 7.407], [2.125, 9.062, 7.407], [2.144, 10.515, 5.213], [4.235, 0.108, 1.216], [4.235, 1.498, 3.172], [6.348, 2.782, 3.176], [6.326, 4.453, 1.125], [4.235, 0.117, 5.131], [4.235, 1.481, 7.407], [6.326, 3.028, 7.402], [6.323, 4.458, 5.22], [4.235, 6.068, 1.221], [4.235, 7.473, 3.174], [6.2, 8.859, 3.176], [6.327, 10.511, 1.139], [4.235, 6.072, 5.125], [4.235, 7.49, 7.405], [6.345, 9.062, 7.407], [6.326, 10.516, 5.213], [0.0, 0.095, 9.716], [0.0, 1.502, 11.649], [2.122, 2.782, 11.641], [2.144, 4.453, 9.59], [0.0, 0.077, 13.577], [0.0, 1.493, 15.863], [2.144, 3.028, 15.867], [2.147, 4.458, 13.685], [8.47, 5.949, 9.549], [8.47, 7.49, 11.64], [2.27, 8.859, 11.641], [2.143, 10.511, 9.604], [8.47, 5.948, 13.731], [0.0, 7.492, 15.872], [2.125, 9.062, 15.872], [2.144, 10.515, 13.678], [4.235, 0.108, 9.681], [4.235, 1.498, 11.637], [6.348, 2.782, 11.641], [6.326, 4.453, 9.59], [4.235, 0.117, 13.596], [4.235, 1.481, 15.872], [6.326, 3.028, 15.867], [6.323, 4.458, 13.685], [4.235, 6.068, 9.686], [4.235, 7.473, 11.639], [6.2, 8.859, 11.641], [6.327, 10.511, 9.604], [4.235, 6.072, 13.591], [4.235, 7.49, 15.87], [6.345, 9.062, 15.872], [6.326, 10.516, 13.678], [0.0, 11.968, 17.97], [0.0, 1.507, 20.049], [2.117, 2.985, 20.049], [2.117, 4.501, 17.97], [0.0, 11.968, 22.129], [0.0, 1.507, 24.208], [2.117, 2.985, 24.208], [2.117, 4.501, 22.129], [0.0, 11.968, 26.287], [0.0, 1.507, 28.367], [2.117, 2.985, 28.367], [2.117, 4.501, 26.287], [0.0, 11.968, 30.446], [0.0, 1.507, 32.525], [2.117, 2.985, 32.525], [2.117, 4.501, 30.446], [0.0, 5.979, 17.97], [0.0, 7.496, 20.049], [2.117, 8.974, 20.049], [2.117, 10.49, 17.97], [0.0, 5.979, 22.129], [0.0, 7.496, 24.208], [2.117, 8.974, 24.208], [2.117, 10.49, 22.129], [0.0, 5.979, 26.287], [0.0, 7.496, 28.367], [2.117, 8.974, 28.367], [2.117, 10.49, 26.287], [0.0, 5.979, 30.446], [0.0, 7.496, 32.525], [2.117, 8.974, 32.525], [2.117, 10.49, 30.446], [4.235, 11.968, 17.97], [4.235, 1.507, 20.049], [6.352, 2.985, 20.049], [6.352, 4.501, 17.97], [4.235, 11.968, 22.129], [4.235, 1.507, 24.208], [6.352, 2.985, 24.208], [6.352, 4.501, 22.129], [4.235, 11.968, 26.287], [4.235, 1.507, 28.367], [6.352, 2.985, 28.367], [6.352, 4.501, 26.287], [4.235, 11.968, 30.446], [4.235, 1.507, 32.525], [6.352, 2.985, 32.525], [6.352, 4.501, 30.446], [4.235, 5.979, 17.97], [4.235, 7.496, 20.049], [6.352, 8.974, 20.049], [6.352, 10.49, 17.97], [4.235, 5.979, 22.129], [4.235, 7.496, 24.208], [6.352, 8.974, 24.208], [6.352, 10.49, 22.129], [4.235, 5.979, 26.287], [4.235, 7.496, 28.367], [6.352, 8.974, 28.367], [6.352, 10.49, 26.287], [4.235, 5.979, 30.446], [4.235, 7.496, 32.525], [6.352, 8.974, 32.525], [6.352, 10.49, 30.446]]}, "superlattice_after_relaxing": {"cell_A": [[8.47, 0.0, 0.0], [0.0, 11.978, 0.0], [0.0, 0.0, 33.565]], "symbols": ["Al", "P", "Ga", "Sb", "Ga", "Sb", "Ga", "Sb", "Ga", "Sb", "Ga", "Sb", "Ga", "Sb", "Ga", "Sb", "Ga", "P", "Ga", "Sb", "Ga", "Sb", "Ga", "Sb", "Ga", "P", "Ga", "Sb", "Ga", "Sb", "Ga", "Sb", "Al", "P", "Ga", "Sb", "Ga", "Sb", "Ga", "Sb", "Ga", "Sb", "Ga", "Sb", "Ga", "Sb", "Ga", "Sb", "Ga", "P", "Ga", "Sb", "Ga", "Sb", "Ga", "Sb", "Ga", "P", "Ga", "Sb", "Ga", "Sb", "Ga", "Sb", "Mg", "Se", "Mg", "Se", "Mg", "Se", "Mg", "Se", "Mg", "Se", "Mg", "Se", "Mg", "Se", "Mg", "Se", "Mg", "Se", "Mg", "Se", "Mg", "Se", "Mg", "Se", "Mg", "Se", "Mg", "Se", "Mg", "Se", "Mg", "Se", "Mg", "Se", "Mg", "Se", "Mg", "Se", "Mg", "Se", "Mg", "Se", "Mg", "Se", "Mg", "Se", "Mg", "Se", "Mg", "Se", "Mg", "Se", "Mg", "Se", "Mg", "Se", "Mg", "Se", "Mg", "Se", "Mg", "Se", "Mg", "Se"], "positions_A": [[-0.0, 0.213, 1.271], [-0.0, 1.688, 3.146], [2.117, 2.984, 3.16], [2.162, 4.551, 1.042], [0.0, 0.254, 5.069], [0.0, 1.671, 7.357], [2.143, 3.207, 7.402], [2.147, 4.639, 5.217], [8.47, 6.007, 1.107], [8.47, 7.679, 3.106], [2.266, 9.073, 3.148], [2.134, 10.649, 1.059], [8.47, 6.133, 5.208], [0.0, 7.673, 7.364], [2.124, 9.243, 7.405], [2.142, 10.692, 5.209], [4.235, 0.199, 1.275], [4.235, 1.691, 3.143], [6.353, 2.984, 3.16], [6.308, 4.551, 1.042], [4.235, 0.292, 5.096], [4.235, 1.659, 7.375], [6.327, 3.207, 7.402], [6.323, 4.639, 5.217], [4.235, 6.14, 1.31], [4.235, 7.673, 3.147], [6.204, 9.073, 3.148], [6.336, 10.649, 1.059], [4.235, 6.255, 5.094], [4.235, 7.674, 7.37], [6.345, 9.243, 7.405], [6.328, 10.692, 5.209], [-0.0, 0.277, 9.669], [0.0, 1.688, 11.591], [2.12, 2.97, 11.649], [2.142, 4.639, 9.589], [0.0, 0.274, 13.506], [-0.0, 1.582, 15.812], [2.136, 3.097, 15.847], [2.152, 4.635, 13.717], [8.47, 6.136, 9.512], [8.47, 7.661, 11.619], [2.267, 9.041, 11.654], [2.14, 10.689, 9.606], [8.47, 6.127, 13.716], [0.0, 7.589, 15.9], [2.12, 9.121, 15.798], [2.147, 10.714, 13.69], [4.235, 0.286, 9.648], [4.235, 1.686, 11.594], [6.35, 2.97, 11.649], [6.328, 4.639, 9.589], [4.235, 0.333, 13.553], [4.235, 1.562, 15.879], [6.334, 3.097, 15.847], [6.318, 4.635, 13.717], [4.235, 6.251, 9.641], [4.235, 7.656, 11.586], [6.203, 9.041, 11.654], [6.33, 10.689, 9.606], [4.235, 6.261, 13.519], [4.235, 7.581, 15.808], [6.35, 9.121, 15.798], [6.323, 10.714, 13.69], [0.0, 11.825, 18.006], [-0.0, 1.333, 20.106], [2.118, 2.791, 20.07], [2.115, 4.366, 18.018], [-0.0, 11.793, 22.177], [0.0, 1.337, 24.251], [2.118, 2.811, 24.214], [2.119, 4.326, 22.138], [-0.0, 11.805, 26.337], [-0.0, 1.337, 28.432], [2.12, 2.81, 28.338], [2.119, 4.338, 26.279], [-0.0, 11.793, 30.523], [-0.0, 1.388, 32.624], [2.145, 2.849, 32.429], [2.118, 4.362, 30.374], [-0.0, 5.844, 18.068], [-0.0, 7.329, 20.152], [2.117, 8.78, 20.072], [2.112, 10.338, 18.009], [-0.0, 5.794, 22.198], [-0.0, 7.333, 24.249], [2.118, 8.806, 24.216], [2.118, 10.32, 22.136], [-0.0, 5.809, 26.316], [-0.0, 7.338, 28.381], [2.118, 8.805, 28.344], [2.118, 10.332, 26.284], [-0.0, 5.817, 30.453], [-0.0, 7.359, 32.525], [2.123, 8.855, 32.493], [2.113, 10.333, 30.4], [4.235, 11.795, 18.045], [4.235, 1.334, 20.117], [6.352, 2.791, 20.07], [6.355, 4.366, 18.018], [4.235, 11.792, 22.182], [4.235, 1.338, 24.248], [6.351, 2.811, 24.214], [6.351, 4.326, 22.138], [4.235, 11.803, 26.325], [4.235, 1.334, 28.411], [6.349, 2.81, 28.338], [6.351, 4.338, 26.279], [4.235, 11.781, 30.493], [4.235, 1.369, 32.555], [6.324, 2.849, 32.429], [6.352, 4.362, 30.374], [4.235, 5.843, 18.006], [4.235, 7.323, 20.108], [6.353, 8.78, 20.072], [6.357, 10.338, 18.009], [4.235, 5.802, 22.178], [4.235, 7.328, 24.249], [6.352, 8.806, 24.216], [6.351, 10.32, 22.136], [4.235, 5.816, 26.333], [4.235, 7.33, 28.423], [6.351, 8.805, 28.344], [6.352, 10.332, 26.284], [4.235, 5.822, 30.524], [4.235, 7.365, 32.627], [6.347, 8.855, 32.493], [6.357, 10.333, 30.4]]}, "run_times": ["r²SCAN+rVV10 relaxation of a strained layer in VASP, 2 runs (4 to 32 atoms): 122 to 1,988 s each on 16 vCPUs (AMD EPYC, Intel Xeon).", "r²SCAN and HSE06 levels of a strained layer in VASP, 2 runs (4 to 32 atoms): 75 to 2,418 s each on 16 vCPUs (AMD EPYC).", "r²SCAN levels of a strained layer, without and with spin–orbit coupling, in VASP, 2 runs (4 to 32 atoms): 40 to 955 s each on 16 vCPUs (AMD EPYC, Intel Xeon).", "r²SCAN relaxation of the superlattice in VASP (128 atoms): 2,631 s on 60 vCPUs (AMD EPYC)."]}